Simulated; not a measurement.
{"formula": "Ti3W", "space_group": "Fm-3m", "property": "Bader charges", "method": {"name": "r²SCAN, with Bader's analysis of the density", "program": "our DFT code", "known_error": "In our tests on over 100 crystals, our DFT code's and VASP's mean charges of an element differed by 0.01 e in the median, and by about 0.3 e at most, in perchlorates, where our DFT code's match a calculation with all the electrons."}, "notes": ["Sites are numbered by element in the order of the structure's list, and are given only where an element's atoms differ by 0.05 e or more.", "A Bader charge is not an oxidation state: in a salt it's usually smaller, and in an alloy it also counts how the atoms share the space.", "Our own script averages the atoms' charges, and gives any maximum of the density on a bond between two like atoms of a non-metal or metalloid to those atoms.", "Electrons between the atoms, as in an electride, count as an atom's unless the density has a maximum there.", "The values leave out spin–orbit coupling.", "The remaining notes are on the crystal's structure and ground state.", "r²SCAN can give a metal moments that are too large, or that the real one lacks, and can choose the wrong order."], "structure": {"cell": {"a": 6.418}, "sites": [["Ti", "4a", 0, 0, 0], ["Ti", "8c", 0.25, 0.25, 0.25], ["W", "4b", 0.5, 0.5, 0.5]], "relaxed_in": "r²SCAN", "starting_structure": "an ordered model of a disordered alloy, made by putting other elements into a structure from the Materials Project or the Crystallography Open Database and relaxing it with the learned potential PET-OMat"}, "values": {"mean_charges_e": {"Ti": 0.87, "W": -2.62}, "charges_of_unlike_sites_e": {"Ti1": 0.78, "Ti2": 0.92}, "mean_basin_volumes_Å3": {"Ti": 12.1, "W": 29.7}}, "ground_state": {"method": "r²SCAN", "program": "our DFT code", "energy_above_hull_meV_per_atom": 81, "magnetic_order": "ferromagnetic"}, "notes_on_the_results": {"notes": ["The remaining notes are on the crystal's structure and ground state.", "Another structure of this formula, one from Alexandria in space group P2_1/m, lies 12 meV per atom below the crystal."]}, "run_times": {"this_property": ["Our DFT code, r²SCAN single point with Bader charges (4 atoms, 15×15×15 k-mesh, spin-polarised): 29 s on 4 vCPUs (AMD EPYC)."]}}